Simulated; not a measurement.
{"formula": "Rh2Zn3Sn2", "space_group": "P6_3/mmc", "property": "plasma frequency and Fermi velocity", "method": {"name": "r²SCAN", "program": "The DFT code and BoltzTraP2 26.3.1", "known_error": "In our tests on 28 metals, its plasma frequencies missed the measured ones by 13% in the median and were mostly too high, most of all in the magnets Fe and FeSn, at 1.7 and 2.6 times the measured."}, "notes": ["BoltzTraP2 interpolated the bands from 8775 irreducible k-points. The sums over the Fermi surface are at 300 K, without spin–orbit coupling. The plasma frequency is Drude's, unscreened. All electrons are taken to have one mean free path λ, which isn't calculated. Correlations that make electrons heavier are left out."], "caution": "Some of these results are doubtful; see the notes after them.", "values": {"plasma_frequency_eV": 5.52, "rms_fermi_velocity_1e5_m_per_s": 6.99, "resistivity_times_mean_free_path_1e-16_ohm_m2": 11.7, "lowest_plasma_frequency_eV": 4.29, "highest_plasma_frequency_eV": 6.05, "resistivity_times_mean_free_path_along_best_axis_1e-16_ohm_m2": 9.75, "resistivity_times_mean_free_path_along_worst_axis_1e-16_ohm_m2": 19.2}, "structure": {"cell": {"a": 4.258, "c": 15.528}, "sites": [["Rh", "2a", 0, 0, 0], ["Rh", "2c", "1/3", "2/3", 0.25], ["Zn", "2d", "1/3", "2/3", 0.75], ["Zn", "4e", 0, 0, 0.1681], ["Sn", "4f", "1/3", "2/3", 0.0736]], "relaxed_in": "r²SCAN", "starting_structure": "a calculated one, made by putting other elements into a structure from the Materials Project or the Crystallography Open Database and relaxing it with the learned potential PET-OMat"}, "ground_state": {"method": "r²SCAN", "program": "dft", "energy_above_hull_meV_per_atom": 35, "magnetic_order": "none"}, "notes_on_the_results": {"notes": ["The plasma frequency is 6.05 eV in the ab plane and 4.29 along c, with a root mean square of 5.52. On their own k-mesh, these sums have 0.42 states per eV and atom at the Fermi level.", "The resistivity times λ is 9.75 × 10⁻¹⁶ Ω m² in the ab plane and 19.2 along c, with a harmonic mean of 11.7.", "These figures aren't quite converged: between the two densest k-meshes that were used, the lowest, the middle and the highest plasma frequency differ by 0.38, 0.00 and 0.00 eV, and their root mean square by 2%."]}, "run_times": {"this_property": ["r²SCAN single point with band energies (14 atoms, 243 k-points, bands at 32 k-points): 22 s on 4 vCPUs (Intel Xeon).", "r²SCAN single point with band energies, 20 runs (14 atoms, 243 k-points): from 13 s (bands at 90 k-points) to 92 s (bands at 1,253 k-points) on 16 vCPUs, summing to 14 min.", "BoltzTraP2, band interpolation and Boltzmann transport, 6 runs (14 atoms, 10 bands): from 6 s (90 irreducible k-points) to 87 s (3,069 irreducible k-points) on 4 vCPUs, summing to 2.5 min.", "BoltzTraP2, band interpolation and Boltzmann transport (14 atoms, 10 bands, 8,775 irreducible k-points): 8.0 min on 32 vCPUs (Intel Xeon).", "Together these used 8.3 vCPU-hours."]}}